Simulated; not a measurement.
{"formula": "AgGaSeS", "space_group": "I2_12_12_1", "property": "second-order optical susceptibility", "method": {"name": "r²SCAN perturbation theory to third order, for the electrons at low frequency with the ions held", "program": "The DFT code, with our own scripts for the figures over directions", "known_error": "In our tests on CdTe, ZnGeP₂, GaAs and ZnO, whose gaps in r²SCAN are under 1.5 eV, the largest entries were 1.2, 1.2, 1.35 and 3.2 times those measured with infrared light (ZnO's by Zu et al., arXiv:2304.14532), and a smaller entry was far rougher."}, "notes": ["The response has local fields but no excitons, and keeps r²SCAN's own gap, which is about 1.3 eV on its k-mesh, though a mesh can miss the band edges.", "d is half of χ⁽²⁾, in Voigt's notation with x, y and z along a, b and c. Symmetry, and Kleinman's at low frequency, gives the entries that aren't listed, and all change sign in the inverted crystal.", "A powder's d is Kurtz and Perry's root mean square over orientations, which ignores phase matching. The largest d is a size, without its sign.", "The remaining notes are on the crystal's structure and ground state.", "r²SCAN puts Cu's and Ag's filled d levels too high, so such a compound's gap is typically 0.6 to 1.1 eV too narrow, and can close."], "values": {"powder_d_pm_per_V": 21.4, "largest_d_with_pump_and_harmonic_polarised_alike_pm_per_V": 29.2, "light_polarised_for_that_d": "at θ = 55° from z and φ = 45° from x", "d_pm_per_V": {"d14": -25.3}, "refractive_indices_for_light_polarised": {"along a": 2.629, "along b": 2.662, "along c": 2.608}, "miller_ratio_pm_per_V": 0.103}, "structure": {"cell": {"a": 5.77, "b": 5.988, "c": 10.69}, "sites": [["Ag", "4c", 0, 0.25, 0.1057], ["Ga", "4c", 0, 0.25, 0.6228], ["Se", "4a", 0.2737, 0, 0.25], ["S", "4b", 0.25, 0.5466, 0]], "relaxed_in": "r²SCAN", "starting_structure": "a calculated one from the Open Quantum Materials Database"}, "ground_state": {"method": "r²SCAN", "program": "dft", "energy_above_hull_meV_per_atom": 4, "magnetic_order": "none"}, "notes_on_the_results": {"notes": ["Miller's ratio is the powder's d over the cube of the mean linear susceptibility. The run bounds its own numerical error at 0.33 pm/V in an entry of d."]}, "run_times": {"this_property": ["r²SCAN DFPT Raman tensors and χ⁽²⁾ with their ground state (8 atoms, 4×4×4 k-mesh, 640-point k-mesh for the field's response in a reduced basis): 57 min on 16 vCPUs (AMD EPYC)."]}}